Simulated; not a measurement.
{"formula": "Ag3ZnGa3", "space_group": "P6_3/m", "property": "electric field gradients and quadrupole couplings", "method": {"name": "r²SCAN", "program": "dft", "known_error": "In our tests on 74 crystals, 83 quadrupole couplings of various elements lay typically 10% from the measured ones, and within 25% four times in five, though small ones can be far off."}, "notes": ["The gradients are for atoms at rest. Vzz is the tensor's principal value of largest size. A coupling is the size of eQVzz/h, for the isotope's tabulated quadrupole moment Q (Stone, IAEA, INDC(NDS)-0833, 2021)."], "caution": "Some of these results are doubtful; see the notes after them.", "values": {"sites": {"Ag": {"Vzz_1e21_V_per_m2": -2.5, "asymmetry": 0.38}, "Zn": {"Vzz_1e21_V_per_m2": 0.64, "asymmetry": 0.0, "isotope": "67Zn", "quadrupole_coupling_size_MHz": 1.89, "highest_NQR_line_MHz": 0.566}, "Ga": {"Vzz_1e21_V_per_m2": 3.67, "asymmetry": 0.21, "Vzz_axis": "along c", "isotope": "69Ga", "quadrupole_coupling_size_MHz": 15.2, "highest_NQR_line_MHz": 7.65}}}, "structure": {"cell": {"a": 7.433, "c": 4.892}, "sites": [["Ag", "6h", 0.4746, 0.0923, 0.25], ["Zn", "2c", "1/3", "2/3", 0.25], ["Ga", "6h", 0.0511, 0.8108, 0.25]], "relaxed_in": "r²SCAN", "starting_structure": "a calculated one from the Alexandria database"}, "ground_state": {"method": "r²SCAN", "program": "dft", "energy_above_hull_meV_per_atom": 96, "magnetic_order": "none"}, "notes_on_the_results": {"notes": ["At Ga, a coarser mesh of k-points changes the gradient by 11%.", "By Löwdin's projections, Ga's p orbital along the axis of Vzz holds 0.68 electrons, and the two across it 0.83 each on average. These counts move charge from anions to cations, so they compare only between sites with like neighbours, and to about 0.03 electron. In our tests an imbalance of under 0.2 electron followed the gradient poorly.", "At Ag and Zn, a coarser mesh of k-points may change the gradient by up to a quarter, or by 0.04 × 10²¹ V/m² where it is small."]}, "run_times": {"this_property": ["r²SCAN single point with electric field gradients, 2 runs (14 atoms): 9 s (490 k-points) and 11 s (975 k-points) on 16 vCPUs (AMD EPYC).", "r²SCAN single point (14 atoms, 490 k-points): 17 s on 16 vCPUs (Intel Xeon).", "Together these used 9.9 vCPU-minutes."]}}